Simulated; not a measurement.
{"formula": "Al2SiO4F2", "space_group": "Pnma", "property": "shifts of the vibrations at Γ with pressure", "method": {"name": "harmonic modes at Γ, from force constants by perturbation theory in r²SCAN, in cells with 2% less and more volume, with the shape and atoms relaxed", "program": "The DFT code, with our own scripts for the modes and their slopes", "known_error": "In our tests on 14 insulators without moments, half of 62 measured slopes, all under 10 cm⁻¹ per GPa, were met within 0.4, and nine in ten within 1.1."}, "notes": ["A Grüneisen parameter is −d ln ν/d ln V, and a slope is that times the frequency over the bulk modulus, both at zero pressure and 0 K.", "In our tests, two codes' Grüneisen parameters differed by up to 0.15 for lines above 170 cm⁻¹, and mostly by up to 0.4 for those from 90 to 150, and none under 90 was compared. For a line near 90 cm⁻¹ that pressure softens fast, they were −5.9 and −4.4.", "Polar modes are taken at their transverse frequencies.", "The remaining notes are on the crystal's structure and ground state.", "The gap in r²SCAN is typically 20 to 30% too narrow, by our tests."], "values": {"highest_mode_slope_cm-1_per_GPa": 5.5, "highest_mode_gruneisen_parameter": 0.88, "least_gruneisen_parameter_of_modes_from_50_cm-1": 0.12, "modes": [{"frequency_cm-1": 154, "symmetry": "Ag", "allowed_in": "Raman", "gruneisen_parameter": 1.2, "slope_cm-1_per_GPa": 1.1, "kinetic_energy_and_motion": "F 81%"}, {"frequency_cm-1": 166, "symmetry": "B1g", "allowed_in": "Raman", "gruneisen_parameter": 2.0, "slope_cm-1_per_GPa": 2.0, "kinetic_energy_and_motion": "F 83%"}, {"frequency_cm-1": 173, "symmetry": "Au", "allowed_in": "neither Raman nor infrared", "gruneisen_parameter": 1.69, "slope_cm-1_per_GPa": 1.8, "kinetic_energy_and_motion": "F 81%, Al 15%"}, {"frequency_cm-1": 179, "symmetry": "B1u", "allowed_in": "infrared", "gruneisen_parameter": 1.4, "slope_cm-1_per_GPa": 1.5, "kinetic_energy_and_motion": "F 73%, O 24%"}, {"frequency_cm-1": 182, "symmetry": "B2u", "allowed_in": "infrared", "gruneisen_parameter": 0.51, "slope_cm-1_per_GPa": 0.6, "kinetic_energy_and_motion": "F 50%, Al 29%, O 20%"}, {"frequency_cm-1": 189, "symmetry": "B3g", "allowed_in": "Raman", "gruneisen_parameter": 0.62, "slope_cm-1_per_GPa": 0.7, "kinetic_energy_and_motion": "F 50%, Al 32%, O 17%"}, {"frequency_cm-1": 191, "symmetry": "Au", "allowed_in": "neither Raman nor infrared", "gruneisen_parameter": 0.68, "slope_cm-1_per_GPa": 0.8, "kinetic_energy_and_motion": "O 44%, Al 36%"}, {"frequency_cm-1": 215, "symmetry": "B3u", "allowed_in": "infrared", "gruneisen_parameter": 0.34, "slope_cm-1_per_GPa": 0.4, "kinetic_energy_and_motion": "O 62%, Si 21%, Al 17%"}, {"frequency_cm-1": 235, "symmetry": "B2g", "allowed_in": "Raman", "gruneisen_parameter": 0.31, "slope_cm-1_per_GPa": 0.4, "kinetic_energy_and_motion": "O 41%, F 40%"}, {"frequency_cm-1": 240, "symmetry": "Ag", "allowed_in": "Raman", "gruneisen_parameter": 0.78, "slope_cm-1_per_GPa": 1.1, "kinetic_energy_and_motion": "O 38%, Si 31%, Al 22%"}, {"frequency_cm-1": 242, "symmetry": "Au", "allowed_in": "neither Raman nor infrared", "gruneisen_parameter": 0.81, "slope_cm-1_per_GPa": 1.2, "kinetic_energy_and_motion": "F 52%, Al 23%, O 19%"}, {"frequency_cm-1": 245, "symmetry": "B3g", "allowed_in": "Raman", "gruneisen_parameter": 0.79, "slope_cm-1_per_GPa": 1.2, "kinetic_energy_and_motion": "F 51%, Al 25%, O 15%"}, {"frequency_cm-1": 250, "symmetry": "B1g", "allowed_in": "Raman", "gruneisen_parameter": 0.72, "slope_cm-1_per_GPa": 1.1, "kinetic_energy_and_motion": "F 64%, O 26%"}, {"frequency_cm-1": 265, "symmetry": "B2g", "allowed_in": "Raman", "gruneisen_parameter": 0.69, "slope_cm-1_per_GPa": 1.1, "kinetic_energy_and_motion": "F 62%, O 21%"}, {"frequency_cm-1": 267, "symmetry": "B3u", "allowed_in": "infrared", "gruneisen_parameter": 0.26, "slope_cm-1_per_GPa": 0.4, "kinetic_energy_and_motion": "F 71%, O 17%"}, {"frequency_cm-1": 268, "symmetry": "Ag", "allowed_in": "Raman", "gruneisen_parameter": 1.06, "slope_cm-1_per_GPa": 1.7, "kinetic_energy_and_motion": "O 61%, F 17%"}, {"frequency_cm-1": 277, "symmetry": "B2g", "allowed_in": "Raman", "gruneisen_parameter": 0.73, "slope_cm-1_per_GPa": 1.2, "kinetic_energy_and_motion": "O 56%, Si 16%"}, {"frequency_cm-1": 286, "symmetry": "Ag", "allowed_in": "Raman", "gruneisen_parameter": 0.81, "slope_cm-1_per_GPa": 1.4, "kinetic_energy_and_motion": "F 69%, Al 25%"}, {"frequency_cm-1": 288, "symmetry": "B3g", "allowed_in": "Raman", "gruneisen_parameter": 0.36, "slope_cm-1_per_GPa": 0.6, "kinetic_energy_and_motion": "O 44%, F 28%, Al 17%"}, {"frequency_cm-1": 290, "symmetry": "B1g", "allowed_in": "Raman", "gruneisen_parameter": 0.92, "slope_cm-1_per_GPa": 1.6, "kinetic_energy_and_motion": "Al 67%, F 22%"}, {"frequency_cm-1": 294, "symmetry": "B2u", "allowed_in": "infrared", "gruneisen_parameter": 0.88, "slope_cm-1_per_GPa": 1.6, "kinetic_energy_and_motion": "F 43%, Al 37%"}, {"frequency_cm-1": 295, "symmetry": "B1u", "allowed_in": "infrared", "gruneisen_parameter": 0.84, "slope_cm-1_per_GPa": 1.5, "kinetic_energy_and_motion": "F 75%"}, {"frequency_cm-1": 297, "symmetry": "Au", "allowed_in": "neither Raman nor infrared", "gruneisen_parameter": 1.35, "slope_cm-1_per_GPa": 2.5, "kinetic_energy_and_motion": "F 58%, Al 32%"}, {"frequency_cm-1": 307, "symmetry": "Au", "allowed_in": "neither Raman nor infrared", "gruneisen_parameter": 0.47, "slope_cm-1_per_GPa": 0.9, "kinetic_energy_and_motion": "O 44%, Al 41%"}, {"frequency_cm-1": 307, "symmetry": "B3u", "allowed_in": "infrared", "gruneisen_parameter": 0.45, "slope_cm-1_per_GPa": 0.8, "kinetic_energy_and_motion": "F 65%, O 21%"}, {"frequency_cm-1": 311, "symmetry": "B1u", "allowed_in": "infrared", "gruneisen_parameter": 0.58, "slope_cm-1_per_GPa": 1.1, "kinetic_energy_and_motion": "O 70%"}, {"frequency_cm-1": 317, "symmetry": "B1g", "allowed_in": "Raman", "gruneisen_parameter": 0.37, "slope_cm-1_per_GPa": 0.7, "kinetic_energy_and_motion": "O 40%, Al 30%, Si 16%"}, {"frequency_cm-1": 331, "symmetry": "B2u", "allowed_in": "infrared", "gruneisen_parameter": 0.12, "slope_cm-1_per_GPa": 0.2, "kinetic_energy_and_motion": "Al 35%, F 34%, O 28%"}, {"frequency_cm-1": 333, "symmetry": "Ag", "allowed_in": "Raman", "gruneisen_parameter": 1.15, "slope_cm-1_per_GPa": 2.3, "kinetic_energy_and_motion": "O 56%, F 21%, Si 15%"}, {"frequency_cm-1": 335, "symmetry": "B2g", "allowed_in": "Raman", "gruneisen_parameter": 0.4, "slope_cm-1_per_GPa": 0.8, "kinetic_energy_and_motion": "O 59%, F 27%"}, {"frequency_cm-1": 341, "symmetry": "B1u", "allowed_in": "infrared", "gruneisen_parameter": 0.54, "slope_cm-1_per_GPa": 1.1, "kinetic_energy_and_motion": "Al 39%, O 27%, F 19%"}, {"frequency_cm-1": 354, "symmetry": "B3g", "allowed_in": "Raman", "gruneisen_parameter": 0.51, "slope_cm-1_per_GPa": 1.1, "kinetic_energy_and_motion": "F 52%, Al 25%"}, {"frequency_cm-1": 358, "symmetry": "B2g", "allowed_in": "Raman", "gruneisen_parameter": 0.62, "slope_cm-1_per_GPa": 1.4, "kinetic_energy_and_motion": "O 33%, Si 31%, F 23%"}, {"frequency_cm-1": 366, "symmetry": "B2u", "allowed_in": "infrared", "gruneisen_parameter": 0.87, "slope_cm-1_per_GPa": 1.9, "kinetic_energy_and_motion": "O 46%, F 42%"}, {"frequency_cm-1": 370, "symmetry": "B1g", "allowed_in": "Raman", "gruneisen_parameter": 1.07, "slope_cm-1_per_GPa": 2.4, "kinetic_energy_and_motion": "Al 40%, O 30%, F 25%"}, {"frequency_cm-1": 374, "symmetry": "B3g", "allowed_in": "Raman", "gruneisen_parameter": 1.01, "slope_cm-1_per_GPa": 2.3, "kinetic_energy_and_motion": "Al 55%, O 32%"}, {"frequency_cm-1": 377, "symmetry": "B1u", "allowed_in": "infrared", "gruneisen_parameter": 0.9, "slope_cm-1_per_GPa": 2.1, "kinetic_energy_and_motion": "O 63%, Al 18%"}, {"frequency_cm-1": 381, "symmetry": "B2g", "allowed_in": "Raman", "gruneisen_parameter": 0.58, "slope_cm-1_per_GPa": 1.4, "kinetic_energy_and_motion": "Al 38%, F 38%"}, {"frequency_cm-1": 386, "symmetry": "B3u", "allowed_in": "infrared", "gruneisen_parameter": 0.81, "slope_cm-1_per_GPa": 1.9, "kinetic_energy_and_motion": "O 66%, F 17%"}, {"frequency_cm-1": 403, "symmetry": "Ag", "allowed_in": "Raman", "gruneisen_parameter": 0.46, "slope_cm-1_per_GPa": 1.1, "kinetic_energy_and_motion": "O 63%"}, {"frequency_cm-1": 421, "symmetry": "B3u", "allowed_in": "infrared", "gruneisen_parameter": 0.59, "slope_cm-1_per_GPa": 1.5, "kinetic_energy_and_motion": "O 52%, Al 27%"}, {"frequency_cm-1": 424, "symmetry": "B1g", "allowed_in": "Raman", "gruneisen_parameter": 1.15, "slope_cm-1_per_GPa": 3.0, "kinetic_energy_and_motion": "O 55%, Al 21%, Si 19%"}, {"frequency_cm-1": 436, "symmetry": "Au", "allowed_in": "neither Raman nor infrared", "gruneisen_parameter": 0.61, "slope_cm-1_per_GPa": 1.6, "kinetic_energy_and_motion": "O 66%, Al 26%"}, {"frequency_cm-1": 437, "symmetry": "B1u", "allowed_in": "infrared", "gruneisen_parameter": 0.74, "slope_cm-1_per_GPa": 2.0, "kinetic_energy_and_motion": "O 48%, Al 43%"}, {"frequency_cm-1": 444, "symmetry": "B3g", "allowed_in": "Raman", "gruneisen_parameter": 0.93, "slope_cm-1_per_GPa": 2.5, "kinetic_energy_and_motion": "O 90%"}, {"frequency_cm-1": 454, "symmetry": "B3u", "allowed_in": "infrared", "gruneisen_parameter": 0.64, "slope_cm-1_per_GPa": 1.8, "kinetic_energy_and_motion": "O 58%, Al 27%"}, {"frequency_cm-1": 455, "symmetry": "Ag", "allowed_in": "Raman", "gruneisen_parameter": 0.62, "slope_cm-1_per_GPa": 1.7, "kinetic_energy_and_motion": "O 71%"}, {"frequency_cm-1": 457, "symmetry": "B2u", "allowed_in": "infrared", "gruneisen_parameter": 0.85, "slope_cm-1_per_GPa": 2.4, "kinetic_energy_and_motion": "Al 54%, O 30%"}, {"frequency_cm-1": 473, "symmetry": "B2u", "allowed_in": "infrared", "gruneisen_parameter": 1.69, "slope_cm-1_per_GPa": 4.9, "kinetic_energy_and_motion": "O 54%, Al 32%"}, {"frequency_cm-1": 473, "symmetry": "B3u", "allowed_in": "infrared", "gruneisen_parameter": 0.65, "slope_cm-1_per_GPa": 1.9, "kinetic_energy_and_motion": "O 47%, Si 20%, Al 19%"}, {"frequency_cm-1": 474, "symmetry": "B2g", "allowed_in": "Raman", "gruneisen_parameter": 0.9, "slope_cm-1_per_GPa": 2.6, "kinetic_energy_and_motion": "O 77%, Al 17%"}, {"frequency_cm-1": 474, "symmetry": "B3g", "allowed_in": "Raman", "gruneisen_parameter": 1.93, "slope_cm-1_per_GPa": 5.6, "kinetic_energy_and_motion": "O 58%, Al 31%"}, {"frequency_cm-1": 484, "symmetry": "B3g", "allowed_in": "Raman", "gruneisen_parameter": 1.09, "slope_cm-1_per_GPa": 3.2, "kinetic_energy_and_motion": "Al 65%, F 17%"}, {"frequency_cm-1": 484, "symmetry": "B1u", "allowed_in": "infrared", "gruneisen_parameter": 0.74, "slope_cm-1_per_GPa": 2.2, "kinetic_energy_and_motion": "O 61%, F 20%"}, {"frequency_cm-1": 488, "symmetry": "Au", "allowed_in": "neither Raman nor infrared", "gruneisen_parameter": 1.18, "slope_cm-1_per_GPa": 3.5, "kinetic_energy_and_motion": "Al 48%, O 38%"}, {"frequency_cm-1": 492, "symmetry": "Au", "allowed_in": "neither Raman nor infrared", "gruneisen_parameter": 1.17, "slope_cm-1_per_GPa": 3.5, "kinetic_energy_and_motion": "O 62%, Al 18%"}, {"frequency_cm-1": 493, "symmetry": "Ag", "allowed_in": "Raman", "gruneisen_parameter": 0.8, "slope_cm-1_per_GPa": 2.4, "kinetic_energy_and_motion": "Al 54%, O 33%"}, {"frequency_cm-1": 498, "symmetry": "B2g", "allowed_in": "Raman", "gruneisen_parameter": 1.12, "slope_cm-1_per_GPa": 3.4, "kinetic_energy_and_motion": "Al 49%, O 33%"}, {"frequency_cm-1": 498, "symmetry": "B1g", "allowed_in": "Raman", "gruneisen_parameter": 0.86, "slope_cm-1_per_GPa": 2.6, "kinetic_energy_and_motion": "O 68%"}, {"frequency_cm-1": 507, "symmetry": "B1u", "allowed_in": "infrared", "gruneisen_parameter": 0.51, "slope_cm-1_per_GPa": 1.6, "kinetic_energy_and_motion": "O 52%, Si 37%"}, {"frequency_cm-1": 513, "symmetry": "B1g", "allowed_in": "Raman", "gruneisen_parameter": 1.35, "slope_cm-1_per_GPa": 4.2, "kinetic_energy_and_motion": "O 59%, Al 36%"}, {"frequency_cm-1": 520, "symmetry": "Ag", "allowed_in": "Raman", "gruneisen_parameter": 0.65, "slope_cm-1_per_GPa": 2.1, "kinetic_energy_and_motion": "O 47%, Al 33%"}, {"frequency_cm-1": 529, "symmetry": "B2u", "allowed_in": "infrared", "gruneisen_parameter": 1.1, "slope_cm-1_per_GPa": 3.6, "kinetic_energy_and_motion": "Al 44%, O 43%"}, {"frequency_cm-1": 536, "symmetry": "B1g", "allowed_in": "Raman", "gruneisen_parameter": 1.42, "slope_cm-1_per_GPa": 4.6, "kinetic_energy_and_motion": "O 52%, Al 39%"}, {"frequency_cm-1": 546, "symmetry": "B2g", "allowed_in": "Raman", "gruneisen_parameter": 0.62, "slope_cm-1_per_GPa": 2.0, "kinetic_energy_and_motion": "O 37%, Al 31%, Si 23%"}, {"frequency_cm-1": 554, "symmetry": "B3u", "allowed_in": "infrared", "gruneisen_parameter": 0.69, "slope_cm-1_per_GPa": 2.4, "kinetic_energy_and_motion": "Al 39%, O 38%, F 16%"}, {"frequency_cm-1": 560, "symmetry": "B2u", "allowed_in": "infrared", "gruneisen_parameter": 1.51, "slope_cm-1_per_GPa": 5.2, "kinetic_energy_and_motion": "O 75%"}, {"frequency_cm-1": 563, "symmetry": "Ag", "allowed_in": "Raman", "gruneisen_parameter": 0.95, "slope_cm-1_per_GPa": 3.3, "kinetic_energy_and_motion": "Al 47%, O 34%"}, {"frequency_cm-1": 564, "symmetry": "Au", "allowed_in": "neither Raman nor infrared", "gruneisen_parameter": 1.18, "slope_cm-1_per_GPa": 4.1, "kinetic_energy_and_motion": "O 63%"}, {"frequency_cm-1": 582, "symmetry": "B2g", "allowed_in": "Raman", "gruneisen_parameter": 0.74, "slope_cm-1_per_GPa": 2.6, "kinetic_energy_and_motion": "O 66%, Al 24%"}, {"frequency_cm-1": 585, "symmetry": "B1u", "allowed_in": "infrared", "gruneisen_parameter": 0.74, "slope_cm-1_per_GPa": 2.6, "kinetic_energy_and_motion": "Al 74%, O 18%"}, {"frequency_cm-1": 591, "symmetry": "B3u", "allowed_in": "infrared", "gruneisen_parameter": 0.78, "slope_cm-1_per_GPa": 2.8, "kinetic_energy_and_motion": "Al 52%, O 28%"}, {"frequency_cm-1": 592, "symmetry": "B3g", "allowed_in": "Raman", "gruneisen_parameter": 1.43, "slope_cm-1_per_GPa": 5.2, "kinetic_energy_and_motion": "O 67%, Al 21%"}, {"frequency_cm-1": 603, "symmetry": "B1g", "allowed_in": "Raman", "gruneisen_parameter": 0.93, "slope_cm-1_per_GPa": 3.4, "kinetic_energy_and_motion": "F 57%, O 24%, Al 18%"}, {"frequency_cm-1": 607, "symmetry": "B3u", "allowed_in": "infrared", "gruneisen_parameter": 0.93, "slope_cm-1_per_GPa": 3.4, "kinetic_energy_and_motion": "O 36%, F 25%, Al 24%"}, {"frequency_cm-1": 611, "symmetry": "B2u", "allowed_in": "infrared", "gruneisen_parameter": 0.72, "slope_cm-1_per_GPa": 2.7, "kinetic_energy_and_motion": "O 72%"}, {"frequency_cm-1": 615, "symmetry": "Ag", "allowed_in": "Raman", "gruneisen_parameter": 1.13, "slope_cm-1_per_GPa": 4.3, "kinetic_energy_and_motion": "F 56%, Al 28%"}, {"frequency_cm-1": 618, "symmetry": "B1u", "allowed_in": "infrared", "gruneisen_parameter": 1.1, "slope_cm-1_per_GPa": 4.2, "kinetic_energy_and_motion": "F 53%, Al 28%"}, {"frequency_cm-1": 620, "symmetry": "Au", "allowed_in": "neither Raman nor infrared", "gruneisen_parameter": 1.34, "slope_cm-1_per_GPa": 5.1, "kinetic_energy_and_motion": "F 48%, O 30%, Al 20%"}, {"frequency_cm-1": 634, "symmetry": "B2g", "allowed_in": "Raman", "gruneisen_parameter": 0.95, "slope_cm-1_per_GPa": 3.7, "kinetic_energy_and_motion": "Al 45%, O 33%"}, {"frequency_cm-1": 640, "symmetry": "B3g", "allowed_in": "Raman", "gruneisen_parameter": 0.58, "slope_cm-1_per_GPa": 2.3, "kinetic_energy_and_motion": "O 65%, F 19%"}, {"frequency_cm-1": 645, "symmetry": "Ag", "allowed_in": "Raman", "gruneisen_parameter": 0.88, "slope_cm-1_per_GPa": 3.5, "kinetic_energy_and_motion": "O 42%, Al 36%, Si 20%"}, {"frequency_cm-1": 678, "symmetry": "B2u", "allowed_in": "infrared", "gruneisen_parameter": 0.59, "slope_cm-1_per_GPa": 2.4, "kinetic_energy_and_motion": "F 65%, O 25%"}, {"frequency_cm-1": 687, "symmetry": "B3g", "allowed_in": "Raman", "gruneisen_parameter": 0.83, "slope_cm-1_per_GPa": 3.5, "kinetic_energy_and_motion": "F 52%, O 26%, Al 21%"}, {"frequency_cm-1": 691, "symmetry": "Au", "allowed_in": "neither Raman nor infrared", "gruneisen_parameter": 0.63, "slope_cm-1_per_GPa": 2.7, "kinetic_energy_and_motion": "O 64%, Al 26%"}, {"frequency_cm-1": 692, "symmetry": "B2g", "allowed_in": "Raman", "gruneisen_parameter": 0.79, "slope_cm-1_per_GPa": 3.3, "kinetic_energy_and_motion": "F 57%, Al 23%"}, {"frequency_cm-1": 706, "symmetry": "B3u", "allowed_in": "infrared", "gruneisen_parameter": 0.81, "slope_cm-1_per_GPa": 3.5, "kinetic_energy_and_motion": "F 40%, O 25%, Al 24%"}, {"frequency_cm-1": 710, "symmetry": "B1u", "allowed_in": "infrared", "gruneisen_parameter": 1.05, "slope_cm-1_per_GPa": 4.5, "kinetic_energy_and_motion": "O 71%, Al 25%"}, {"frequency_cm-1": 711, "symmetry": "B1g", "allowed_in": "Raman", "gruneisen_parameter": 0.99, "slope_cm-1_per_GPa": 4.3, "kinetic_energy_and_motion": "O 72%, Al 18%"}, {"frequency_cm-1": 859, "symmetry": "B3u", "allowed_in": "infrared", "gruneisen_parameter": 1.22, "slope_cm-1_per_GPa": 6.4, "kinetic_energy_and_motion": "O 62%, Si 38%; stretches Si–O"}, {"frequency_cm-1": 860, "symmetry": "Ag", "allowed_in": "Raman", "gruneisen_parameter": 1.22, "slope_cm-1_per_GPa": 6.4, "kinetic_energy_and_motion": "O 62%, Si 38%; stretches Si–O"}, {"frequency_cm-1": 865, "symmetry": "B2u", "allowed_in": "infrared", "gruneisen_parameter": 1.16, "slope_cm-1_per_GPa": 6.2, "kinetic_energy_and_motion": "O 60%, Si 40%; stretches Si–O"}, {"frequency_cm-1": 865, "symmetry": "Au", "allowed_in": "neither Raman nor infrared", "gruneisen_parameter": 1.16, "slope_cm-1_per_GPa": 6.2, "kinetic_energy_and_motion": "O 59%, Si 40%; stretches Si–O"}, {"frequency_cm-1": 877, "symmetry": "B1u", "allowed_in": "infrared", "gruneisen_parameter": 1.12, "slope_cm-1_per_GPa": 6.0, "kinetic_energy_and_motion": "O 61%, Si 38%; stretches Si–O"}, {"frequency_cm-1": 897, "symmetry": "B1u", "allowed_in": "infrared", "gruneisen_parameter": 0.89, "slope_cm-1_per_GPa": 4.9, "kinetic_energy_and_motion": "O 87%; stretches Si–O"}, {"frequency_cm-1": 908, "symmetry": "B2g", "allowed_in": "Raman", "gruneisen_parameter": 1.09, "slope_cm-1_per_GPa": 6.0, "kinetic_energy_and_motion": "O 75%, Si 15%; stretches Si–O"}, {"frequency_cm-1": 919, "symmetry": "B3u", "allowed_in": "infrared", "gruneisen_parameter": 0.99, "slope_cm-1_per_GPa": 5.6, "kinetic_energy_and_motion": "O 86%; stretches Si–O"}, {"frequency_cm-1": 925, "symmetry": "Ag", "allowed_in": "Raman", "gruneisen_parameter": 0.99, "slope_cm-1_per_GPa": 5.6, "kinetic_energy_and_motion": "O 96%; stretches Si–O"}, {"frequency_cm-1": 931, "symmetry": "B2g", "allowed_in": "Raman", "gruneisen_parameter": 0.93, "slope_cm-1_per_GPa": 5.3, "kinetic_energy_and_motion": "O 82%, Si 16%; stretches Si–O"}, {"frequency_cm-1": 940, "symmetry": "Ag", "allowed_in": "Raman", "gruneisen_parameter": 0.95, "slope_cm-1_per_GPa": 5.5, "kinetic_energy_and_motion": "O 71%, Si 28%; stretches Si–O"}, {"frequency_cm-1": 942, "symmetry": "B3u", "allowed_in": "infrared", "gruneisen_parameter": 0.99, "slope_cm-1_per_GPa": 5.7, "kinetic_energy_and_motion": "O 67%, Si 28%; stretches Si–O"}, {"frequency_cm-1": 986, "symmetry": "B3g", "allowed_in": "Raman", "gruneisen_parameter": 0.9, "slope_cm-1_per_GPa": 5.4, "kinetic_energy_and_motion": "O 63%, Si 33%; stretches Si–O"}, {"frequency_cm-1": 1003, "symmetry": "B1u", "allowed_in": "infrared", "gruneisen_parameter": 0.96, "slope_cm-1_per_GPa": 5.9, "kinetic_energy_and_motion": "O 64%, Si 34%; stretches Si–O"}, {"frequency_cm-1": 1010, "symmetry": "B1g", "allowed_in": "Raman", "gruneisen_parameter": 0.87, "slope_cm-1_per_GPa": 5.4, "kinetic_energy_and_motion": "O 62%, Si 36%; stretches Si–O"}, {"frequency_cm-1": 1012, "symmetry": "B2g", "allowed_in": "Raman", "gruneisen_parameter": 0.88, "slope_cm-1_per_GPa": 5.5, "kinetic_energy_and_motion": "O 61%, Si 32%; stretches Si–O"}], "bulk_modulus_GPa": 164, "percent_change_of_axes_for_1_percent_of_volume": {"a": 0.25, "b": 0.38, "c": 0.36}}, "measured": ["Measured: bulk modulus 170.1 GPa (topaz, single crystal, 293 K, Reuss value from single-crystal elastic constants)."], "structure": {"cell": {"a": 8.796, "b": 8.392, "c": 4.652}, "sites": [["Al", "8d", 0.1306, 0.0829, 0.0966], ["Si", "4c", 0.4402, 0.25, 0.8976], ["O", "4c", 0.0317, 0.25, 0.296], ["O", "4c", 0.2559, 0.25, 0.9578], ["O", "8d", 0.0108, 0.5922, 0.2107], ["F", "8d", 0.2476, 0.5569, 0.9023]], "relaxed_in": "r²SCAN", "starting_structure": "a measured one from the Crystallography Open Database"}, "ground_state": {"method": "r²SCAN", "program": "dft", "energy_above_hull_meV_per_atom": 0, "magnetic_order": "none"}, "notes_on_the_results": {"notes": ["A separate calculation of its harmonic spectrum, by frozen waves, found no imaginary mode at its own wavevectors."]}, "run_times": {"this_property": ["r²SCAN relaxation in a fixed cell, 6 runs (36 atoms, 108 k-points): from 11 s (1 step) to 28 s (5 steps) on 16 vCPUs (AMD EPYC), summing to 2.0 min.", "r²SCAN DFPT Γ-point phonons with their ground state, 3 runs (36 atoms, 45 k-points): 53 to 70 s each on 16 vCPUs (AMD EPYC), summing to 3.1 min.", "Together these used 82 vCPU-minutes."]}}